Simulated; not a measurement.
{"title": "A matched pair for the selective deposition of HfO₂: HfCp(NMe₂)₃, with CF₃COOH as the inhibitor, on W(110) and on Si₃N₄", "precursor": "HfCp(NMe₂)₃ [(cyclopentadienyl)tris(dimethylamido)hafnium]", "inhibitor": "CF₃COOH [trifluoroacetic acid]", "co-reactant": "H₂O [water]", "series": ["Selective deposition: each precursor, after CF₃COOH [trifluoroacetic acid], on two surfaces. The first is bare W(110), and the second is amorphous Si₃N₄ with 4.3 NH₂ and 4.3 NH per nm²", "Selective deposition: HfCp(NMe₂)₃ [(cyclopentadienyl)tris(dimethylamido)hafnium], after each inhibitor, on two surfaces. The first is bare W(110), and the second is amorphous Si₃N₄ with 4.3 NH₂ and 4.3 NH per nm²"], "method": "Plane-wave PAW DFT, on periodic slabs. Learned potentials quenched any glass and proposed the poses and paths, and r²SCAN+rVV10 refined the lowest, so it gives the structures, bond lengths and charges. The other functionals' energies are single points on those structures, with hybrids only where the slab has a gap. A lower pose or path may exist, and only a few sorts of first reaction were searched. On a layer those were up to three sorts at what is left of the surface, and one attack on the inhibitor.", "known_errors": "Such calculations failed our test of whether they predict a measured selectivity. A kinetic rule, which we fixed beforehand, turned their energies into a call of growth on one surface, on the other, or with no selectivity. It was right for 22 of 50 published cases (44%), where always saying “no selectivity” is right for 25. Of the 25 selective cases it got 6 and had 3 backwards, and it called 9 of the other 25 selective. Where all the functionals agreed it was right for 19 of 38. On 24 further cases it got 11, as does that same guess. This tests the slabs, the energies and that rule together, and says nothing of any one energy's accuracy. The simpler comparisons of rates that are given here weren't tested themselves, and neither they nor the methods' agreement should be read as a forecast of whether or where a film grows. Each surface is one small, ideal patch, which is taken to stay as it is. A rate is that of the most reactive site that was found, however scarce, so a face with few such sites can seem as reactive as one with many. Steps, grain boundaries, dirt, later reactions, the precursor's decomposition in the gas and the growth of nuclei are left out, so a ratio of first steps' rates isn't a film's selectivity. This method's transition states missed our check against measurements: r²SCAN+rVV10 put 18 of 19, mostly of small molecules on silicon and metals, lower against the gas than experiments do, and was off by 0.38 eV on average (76% of their mean size, or 3.7 decades in a rate at 250 °C), and rev-vdW-DF2 by 0.30 eV (59%). A second check judged r²SCAN+rVV10's mean errors by pass marks that we fixed beforehand. Its measurements are mostly of small molecules, and its desorptions mostly of weakly bound ones, near 200 K. The 55 free-energy barriers to desorption from metals were 22% off, mostly too high, which passes, but is no better than guessing one value for all (rev-vdW-DF2 was 30% off, mostly too low, and misses). Without Au and Ag r²SCAN+rVV10's error is 32%, which would miss. The 31 on bare oxides and graphite were 18% off, which passes (rev-vdW-DF2 was 29% off, and misses). The 20 prefactors of desorption were 1.5 decades off, mostly too high, which only just passes, but is no better than guessing one value for all. The 16 free-energy barriers to a first reaction on metals were 26% off, mostly too low, which misses (rev-vdW-DF2 was 26% off, mostly too low, and misses). The 14 free-energy barriers to a layer's decomposition on metals were 51% off, mostly too high, which misses, and is no better than guessing one value for all (rev-vdW-DF2 was 50% off, and misses). The worst was four times too high, in a perfect layer that left its fragments no free site, and 3 more layers gave no value. The 10 chances that a precursor reacts at a collision were 4.2 decades off, too high in 8, which misses, and is no better than guessing one value for all (rev-vdW-DF2 was 4.0 decades off, too high in 8, and misses). About half of those references are our estimates from the dose that saturates a face, whereas the calculation is for its best site. The 12 chances that H₂ or CH₄ reacts at a collision with a metal were 1.6 decades off, too high in 12, which passes (rev-vdW-DF2 was 1.0 decades off, too high in 10, and passes). The 43 full layers' densities were 27% off, which misses. On metals the outcome was right for 42 of 43 molecules that react on heating, and 18 of 27 that leave whole, which misses. Another 5 of its slowest cases hadn't ended. No rate was checked for a precursor of Mo, Ru or Hf, on a native oxide, or for any precursor on a layer. The Si₃N₄ slab isn't in its lowest form. The values here count from the slab as it was prepared, unless they say otherwise.", "definitions": "Energies are electronic ones, in eV, with no zero-point term. A binding energy, a top and a reaction energy count from the surface and the molecule apart, and are negative where they lie lower. A reaction's top is its highest saddle, or what stands in for one, and its products may lie higher still. Its barrier is that top above the whole molecule's bound state, as it's given. No barrier was searched between that state and the gas or a path's start, so the desorption barrier is taken as the binding's size. A reaction's values are those of the site where its path was followed, and its product may lie lower at another. A table of the fastest reaction's rates takes each method's own fastest at each temperature. But on a layer each reaction's way in from the gas was followed too, and gives the top where it's the harder step. A layer's loss counts from the intact layer, with any co-reactant apart. It's that of one of the better-held molecules, so a weaker one may go sooner, and the last ones later. A method that has no value for it is given r²SCAN+rVV10's in the fates. Those and the uptakes are a freshly dosed layer's, before any co-reactant. A star marks what is bound to the surface, and ·H a molecule or ligand that has taken up a hydrogen.", "rates": {"about": "Rates are by transition-state theory, from each named method's energies on r²SCAN+rVV10's structures, with a value for each temperature. The spread is the range of the methods' logarithms. rev-vdW-DF2 and optB88-vdW are close kin, so their agreement shows little. Gases are ideal, with their translation, rigid rotation, symmetry number and spin. Calculated vibrations are r²SCAN+rVV10's harmonic ones, of the whole molecule and of the surface's light atoms that it engages. A small imaginary one counts as real, and any under 50 cm⁻¹ is raised to that. Estimated vibrations come from a rule of ours, which turns a gas's rigid motions into soft vibrations and is fitted to calculated ones, so their prefactors are only typical ones. On 919 calculated states, most of them outside that fit, it misses the free energy's thermal part by 12% on average (about 13-fold in a rate at 280 °C), and by far more with bulky ligands, so it's shifted to match a like calculated state where there is one. For a bulky precursor that is bonded or reacting on an insulator's layer, that shift instead comes from fits of ours to how tightly its structure is held, made on about 4,000 calculated states. With each face left out in turn, they miss those states' thermal part by 5% on average (about threefold in a rate at 250 °C). They're less sure in the most crowded states, and at a top that is no saddle. On a conductor's layer the same fits are used, and are less sure, since they were made on insulators. They're corrected there by half of their mean miss on the clean face, for that precursor or else for others. Every site is taken to cover 0.2 nm², to match the calculated one, to ignore its neighbours and to trap each molecule that strikes it while it's empty. Desorption follows from that by detailed balance. “At once” marks a constant over kT/h, about 10¹³ s⁻¹, where this theory fails and no spread is given. A reaction's rate is how fast an unreacted site is converted for good, if that were its only reaction. A product can fall back until its by-product leaves, or until a further step uses it up, which is assumed to take a second. Only the time that a site spends unreacted is counted, so a rate can exceed that step's. A reaction with no barrier, whose product lies below the bound molecule, is taken straight from the gas, with no wait as that molecule, so its rate is an upper limit. A layer's group that leaves as a molecule counts as lost only once it's in the gas. An H atom that splits off an arriving molecule on a metal is assumed not to return. The rate includes the wait for a molecule, so it can't exceed the collisions, and methods that all reach that limit may still differ on the barrier. Tunnelling, other conformers and a weakly bound molecule's free gliding are left out, so the spread isn't the whole error. These are single steps on an ideal face, and not rates of growth.", "celsius": [150, 250, 350], "pressures_Pa": {"precursor": 10, "inhibitor": 100, "co-reactant": 100}}, "surfaces": {"W(110)": {"is": "bare W(110)", "work_function_eV": {"r²SCAN+rVV10": 4.99}}, "Si₃N₄": {"is": "amorphous Si₃N₄ with 4.3 NH₂ and 4.3 NH per nm²", "note": "This is one patch of 1.2 nm² of one glass, whose sites differ from each other and from other patches'. Its top has tetrahedra that share an edge, which may be unusually reactive.", "slab's_band_edges_from_the_vacuum_eV": {"r²SCAN+rVV10": {"highest_filled": -4.53, "lowest_empty": -0.76}, "HSE06-D3(BJ)": {"highest_filled": -5.15, "lowest_empty": -0.75}}}}, "precursor_on_the_clean_surfaces": {"W(110)": {"cell": "1.13 nm², 64 atoms before the gas, 3×3 k-points and 510 eV", "doubts": ["Some of these results are doubtful; see the notes after them."], "whole_molecule": {"held_by": "3 bonds between its Hf and the face's W, 7 bonds between its C and the face's W and 2 bonds between its N and the face's W", "shortest_distances_Å": {"its Hf to the face's W": 2.91, "its C to the face's W": 2.22, "its N to the face's W": 2.3}, "its_most_stretched_bond": "Hf–C, by 90%", "bader_charge_of_the_bound_molecule_e": -1.34, "binding_energy_eV": {"r²SCAN+rVV10": -4.46, "rev-vdW-DF2": -3.85, "optB88-vdW": -3.6, "spread": "0.86 eV (19%)"}, "vibrations": "calculated", "desorption": {"log10_prefactor_per_second_at_250_C": 22.3, "log10_rate_constant_per_second": {"r²SCAN+rVV10": [-31.5, -21.2, -14.2], "rev-vdW-DF2": [-24.2, -15.3, -9.3], "optB88-vdW": [-21.2, -12.9, -7.2], "spread": [10.3, 8.3, 7.0]}}}, "fastest_reaction_by_r²SCAN+rVV10_at_250_C": {"equation": "HfCp(NMe₂)₃ → C₁₁H₂₂HfN₃* + H*, by C–H scission", "doubts": ["Its top is the highest structure on the lowest way through all that DFT's search calculated, and may be no true saddle.", "Some of these results are doubtful; see the notes after them."], "sort": "scission of one of its C–H bonds", "lengths_at_its_top_Å": {"C–H, parting": 1.48}, "bader_charge_of_the_gas's_atoms_at_its_end_e": -2.16, "vibrations": "calculated", "log10_prefactor_per_second_at_250_C": 12.9, "notes_on_the_results": {"doubts": ["An approximate top stands in for its transition state, so its rate is rough.", "On its path the molecule comes near its periodic image, so the values include that contact."]}}, "other_reactions": [{"equation": "HfCp(NMe₂)₃ → Hf(C₅H₅)(NMe₂)₂* + NMe₂*", "doubts": ["Some of these results are doubtful; see the notes after them."], "notes_on_the_results": {"doubts": ["On its path the molecule comes near its periodic image, so the values include that contact.", "Its reaction energy is that of a lower form of the product, to which no way was calculated."]}}, {"equation": "HfCp(NMe₂)₃ → Hf(NMe₂)₃* + C₅H₅*", "no_result": "DFT followed it, but its top, its product or its rate was unsound, so its values are left out. As calculated it wasn't clearly faster than those that are given, though it might be."}], "notes_on_the_results": {"doubts": ["The bound molecule comes within 2.2 Å of its periodic image, so its energy includes that contact.", "The bound molecule has a bond far longer than in the gas (Hf–C, by 90%), so it's only loosely called whole. Its binding, and the barriers that count from it, are those of a molecule that has already opened or partly come apart."]}}, "Si₃N₄": {"cell": "1.16 nm², 105 atoms before the gas, 1×1 k-points and 510 eV", "doubts": ["Some of these results are doubtful; see the notes after them."], "whole_molecule": {"held_by": "1 hydrogen bond between its N and the face's H", "shortest_distances_Å": {"its N to the face's H": 2.15}, "bader_charge_of_the_bound_molecule_e": 0.0, "binding_energy_eV": {"r²SCAN+rVV10": -1.09, "rev-vdW-DF2": -0.96, "optB88-vdW": -1.28, "HSE06-D3(BJ)": -1.22, "ωB97M-V": -1.21, "spread": "0.32 eV (29%)"}, "vibrations": "calculated", "desorption": {"log10_prefactor_per_second_at_250_C": 19.2, "log10_rate_constant_per_second": {"r²SCAN+rVV10": [7.5, 9.8, 11.3], "rev-vdW-DF2": [9.1, 11.1, 12.3], "optB88-vdW": [5.3, 8.0, 9.8], "HSE06-D3(BJ)": [6.1, 8.6, 10.3], "ωB97M-V": [6.1, 8.6, 10.3], "spread": [3.8, 3.1, 2.5]}}}, "fastest_reaction_by_r²SCAN+rVV10_at_250_C": {"equation": "N–H* + HfCp(NMe₂)₃ → N–Hf(C₅H₅)(NMe₂)₂* + HNMe₂", "sort": "exchange of its NMe₂ with the face's N–H", "lengths_at_its_top_Å": {"N–H, parting": 1.25, "H–N, forming": 1.35, "Hf–N, forming": 2.56}, "reaction_energy_with_the_by_product_in_the_gas_eV": {"r²SCAN+rVV10": -0.83, "rev-vdW-DF2": -0.72, "optB88-vdW": -0.96, "HSE06-D3(BJ)": -1.06, "ωB97M-V": -1.0, "spread": "0.34 eV (41%)"}, "desorption_barrier_of_the_by_product_eV": {"r²SCAN+rVV10": 0.34, "rev-vdW-DF2": 0.2, "optB88-vdW": 0.33, "HSE06-D3(BJ)": 0.26, "ωB97M-V": 0.4, "spread": "0.20 eV (59%)"}, "vibrations": "calculated", "log10_prefactor_per_second_at_250_C": 11.1}, "other_reactions": [{"equation": "N–H* + HfCp(NMe₂)₃ → N–Hf(NMe₂)₃* + CpH", "doubts": ["Some of these results are doubtful; see the notes after them."], "r²SCAN+rVV10": {"reaction_energy_with_the_by_product_in_the_gas_eV": -0.12}, "notes_on_the_results": {"doubts": ["On its path the molecule comes near its periodic image, so the values include that contact."]}}, {"equation": "HfCp(NMe₂)₃ → HfC₁₁H₂₃N₃*, with new covalent bonds", "no_result": "DFT followed it, but its top, its product or its rate was unsound, so its values are left out. As calculated it wasn't clearly faster than those that are given, though it might be."}], "notes_on_the_results": {"doubts": ["The search for poses also met a reacted state at about -1.5 eV in r²SCAN+rVV10, below the bound molecule and every product on the surface that is given. No path to it is given, so the molecule may be held more firmly than these values and rates suggest."]}}}, "inhibitor_on_the_clean_surfaces": {"W(110)": {"cell": "1.13 nm², 64 atoms before the gas, 3×3 k-points and 570 eV", "whole_molecule": {"held_by": "1 bond between its C and the face's W and 3 bonds between its O and the face's W", "shortest_distances_Å": {"its C to the face's W": 2.2, "its O to the face's W": 2.13}, "its_most_stretched_bond": "C–O, by 20%", "bader_charge_of_the_bound_molecule_e": -1.18, "binding_energy_eV": {"r²SCAN+rVV10": -2.51, "rev-vdW-DF2": -2.15, "optB88-vdW": -2.2, "spread": "0.36 eV (14%)"}, "vibrations": "calculated", "desorption": {"log10_prefactor_per_second_at_250_C": 18.7, "log10_rate_constant_per_second": {"r²SCAN+rVV10": [-10.6, -5.0, -1.2], "rev-vdW-DF2": [-6.4, -1.6, 1.7], "optB88-vdW": [-6.9, -2.0, 1.3], "spread": [4.2, 3.4, 2.9]}}}, "fastest_reaction_by_r²SCAN+rVV10_at_250_C": {"equation": "CF₃COOH → C₂OF₃* + O* + H*, in which further bonds part too", "doubts": ["Some of these results are doubtful; see the notes after them."], "sort": "scission of its O–H bond", "lengths_at_its_top_Å": {"O–H, parting": 1.25}, "bader_charge_of_the_gas's_atoms_at_its_end_e": -3.13, "vibrations": "calculated", "log10_prefactor_per_second_at_250_C": 13.3, "notes_on_the_results": {"doubts": ["Bonds other than its own changed too, and the energies include that.", "Its reaction energy is that of a lower form of the product, to which no way was calculated."]}}}, "Si₃N₄": {"cell": "1.16 nm², 105 atoms before the gas, 1×1 k-points and 570 eV", "whole_molecule": {"held_by": "1 hydrogen bond between its H and the face's N and 2 hydrogen bonds between its O and the face's H", "shortest_distances_Å": {"its H to the face's N": 1.73, "its O to the face's H": 2.28}, "its_most_stretched_bond": "O–H, by 6%", "bader_charge_of_the_bound_molecule_e": -0.11, "binding_energy_eV": {"r²SCAN+rVV10": -0.96, "rev-vdW-DF2": -0.85, "optB88-vdW": -0.99, "HSE06-D3(BJ)": -0.92, "ωB97M-V": -0.92, "spread": "0.14 eV (15%)"}, "vibrations": "calculated", "desorption": {"log10_prefactor_per_second_at_250_C": 17.4, "log10_rate_constant_per_second": {"r²SCAN+rVV10": [6.8, 8.8, 10.2], "rev-vdW-DF2": [8.0, 9.8, 11.0], "optB88-vdW": [6.4, 8.6, 10.0], "HSE06-D3(BJ)": [7.2, 9.2, 10.5], "ωB97M-V": [7.2, 9.2, 10.5], "spread": [1.6, 1.2, 1.0]}}}, "fastest_reaction_by_r²SCAN+rVV10_at_250_C": {"equation": "NH₂* + CF₃COOH → O₂CCF₃* + NH₃", "sort": "condensation of its O–H with the face's N–H group", "lengths_at_its_top_Å": {"O–H, parting": 2.55, "H–N, forming": 1.01, "Si–O, forming": 1.73}, "desorption_barrier_of_the_by_product_eV": {"r²SCAN+rVV10": 0.5, "rev-vdW-DF2": 0.47, "optB88-vdW": 0.53, "HSE06-D3(BJ)": 0.51, "ωB97M-V": 0.49, "spread": "0.06 eV (12%)"}, "vibrations": "calculated", "log10_prefactor_per_second_at_250_C": 12.6}, "other_reactions": [{"equation": "CF₃COOH → C₂O₂F₃* + H*", "notes_on_the_results": {"doubts": ["No barrier was found.", "At 250 °C its product mostly falls back."]}}, {"equation": "CF₃COOH → O₂CCF₃* + H*, opening one of the face's Si–N bonds", "notes_on_the_results": {"doubts": ["At 250 °C its product mostly falls back."]}}]}}, "inhibitor_layers": {"W(110)": {"form": "a layer of C₂OF₃ and O from CF₃COOH, held by C–W and O–W bonds (CF₃COOH → C₂OF₃* + O* + ½ H₂)", "doubts": ["Some of these results are doubtful; see the notes after them."], "molecules_in_the_cell": 5, "molecules_per_nm2": 3.4, "height_Å": 3.8, "bonds_to_the_face_of_its_largest_fragment": {"O–W": {"for_each_molecule": 2.0, "mean_Å": 2.1}, "C–W": {"for_each_molecule": 3.0, "mean_Å": 2.27}}, "share_of_the_face_hidden_from_above": 0.82, "widest_opening_from_above_Å": 2.6, "widest_opening_with_one_missing_Å": 2.7, "energy_of_adding_the_first_eV": {"r²SCAN+rVV10": -4.53, "rev-vdW-DF2": -4.06, "optB88-vdW": -4.12, "spread": "0.47 eV (10%)"}, "loss_by_heat": {"equation": "C₂F₃O* → CF₃* + CO*", "doubts": ["An acid's layer on a metal may also decompose by C–O or C–F scission, which wasn't searched, and so may go far sooner than this.", "Some of these results are doubtful; see the notes after them."], "reaction_energy_eV": {"r²SCAN+rVV10": 1.11, "rev-vdW-DF2": 1.15, "optB88-vdW": 1.1, "spread": "0.05 eV (5%)"}, "vibrations": "calculated and estimated", "log10_rate_of_crossing_its_top_per_molecule_per_second": {"r²SCAN+rVV10": [-9.1, -4.8, -1.9], "rev-vdW-DF2": [-7.9, -3.9, -1.1], "optB88-vdW": [-8.0, -4.0, -1.2], "spread": [1.2, 0.9, 0.8]}, "notes_on_the_results": {"doubts": ["By r²SCAN+rVV10 at 250 °C its product mostly falls back, so its rate of crossing is an upper limit on its decomposing by this path.", "In C₂F₃O* → CF₃* + CO* nothing was followed to the gas. Its products lie where the path ended, which may be far above their lowest places. So the molecule may decompose nearly as fast as it crosses that top."]}}, "loss_by_H₂O": {"equation": "C₂F₃O* + H₂O → C₂HF₃O + OH*", "doubts": ["Some of these results are doubtful; see the notes after them."], "note": "In r²SCAN+rVV10 its top is crossed far faster than this, and the rate is set by the escape of what leaves.", "reaction_energy_with_the_by_product_adsorbed_eV": {"r²SCAN+rVV10": -0.74, "rev-vdW-DF2": -0.54, "optB88-vdW": -0.58, "spread": "0.20 eV (27%)"}, "reaction_energy_with_the_by_product_in_the_gas_eV": {"r²SCAN+rVV10": 0.87, "rev-vdW-DF2": 0.65, "optB88-vdW": 0.63, "spread": "0.24 eV (28%)"}, "the_same_with_the_product_settled_to_a_lower_form_which_the_rates_do_not_use_eV": {"r²SCAN+rVV10": 0.79, "rev-vdW-DF2": 0.54, "optB88-vdW": 0.52, "spread": "0.27 eV (34%)"}, "vibrations": "calculated", "notes_on_the_results": {"doubts": ["The layer is crowded, in that its weakest molecule gains 0.9 eV less than a lone one in r²SCAN+rVV10. Any one molecule's loss can relieve that, so a fast loss may only thin the layer."]}}, "notes_on_the_results": {"doubts": ["A lone molecule's first product reacted further as DFT relaxed it, and the layer is of what it became. In a crowded layer that might not happen."]}}, "Si₃N₄": {"form": "a layer of C₂O₂F₃ from CF₃COOH, held by O–Si bonds, in place of some of the face's NH₂ (CF₃COOH + NH₂* → C₂O₂F₃* + NH₃)", "molecules_in_the_cell": 4, "molecules_per_nm2": 3.4, "height_Å": 3.2, "bonds_to_the_face": {"O–Si": {"for_each_molecule": 1.0, "mean_Å": 1.7}}, "hydrogen_bonds": {"the face's N–H to its O": {"for_each_molecule": 0.8, "mean_Å": 2.25}}, "share_of_the_face_hidden_from_above": 0.69, "widest_opening_from_above_Å": 2.9, "widest_opening_with_one_missing_Å": 5.1, "face's_protons_left_in_the_cell": {"N–H": 7}, "energy_of_adding_the_first_eV": {"r²SCAN+rVV10": -0.97, "rev-vdW-DF2": -0.9, "optB88-vdW": -1.02, "HSE06-D3(BJ)": -0.91, "ωB97M-V": -0.99, "spread": "0.12 eV (12%)"}, "loss_by_heat": {"equation": "C₂F₃O₂* + H* → CHF₃ + CO₂*", "doubts": ["Some of these results are doubtful; see the notes after them."], "reaction_energy_with_the_by_product_in_the_gas_eV": {"r²SCAN+rVV10": 0.17, "rev-vdW-DF2": 0.04, "optB88-vdW": 0.15, "HSE06-D3(BJ)": 0.0, "ωB97M-V": 0.18, "spread": "0.18 eV (106%)"}, "vibrations": "calculated", "log10_rate_per_molecule_per_second": {"r²SCAN+rVV10": [-20.6, -14.0, -9.6], "rev-vdW-DF2": [-18.1, -12.0, -7.9], "optB88-vdW": [-18.0, -11.9, -7.8], "HSE06-D3(BJ)": [-22.2, -15.3, -10.7], "ωB97M-V": [-22.7, -15.8, -11.0], "spread": [4.7, 3.9, 3.2]}, "notes_on_the_results": {"doubts": ["The layer is crowded, in that its weakest molecule gains 0.5 eV less than a lone one in r²SCAN+rVV10. Any one molecule's loss can relieve that, so a fast loss may only thin the layer."]}}, "loss_by_H₂O": {"equation": "C₂F₃O₂* + H₂O → CF₃COOH + OH*", "doubts": ["Some of these results are doubtful; see the notes after them."], "reaction_energy_with_the_by_product_in_the_gas_eV": {"r²SCAN+rVV10": 0.01, "rev-vdW-DF2": -0.06, "optB88-vdW": 0.05, "HSE06-D3(BJ)": -0.04, "ωB97M-V": 0.06, "spread": "0.12 eV"}, "vibrations": "calculated", "notes_on_the_results": {"doubts": ["A stretch of its way has no located saddle, and a higher one may lie there.", "The layer is crowded, in that its weakest molecule gains 0.5 eV less than a lone one in r²SCAN+rVV10. Any one molecule's loss can relieve that, so a fast loss may only thin the layer."]}}}}, "precursor_on_a_full_layer": {"W(110)": {"cell": "1.48 nm², with 119 atoms in the slab and its layer, 2×2 k-points and a cutoff of 570 eV", "doubts": ["Some of these results are doubtful; see the notes after them."], "not_searched": ["No further reaction was searched, since in the learned potential the precursor reacts freely with the face itself."], "whole_molecule": {"held_by": "the charge that it has traded with the surface, with no bond or hydrogen bond, going by distances", "shortest_distances_Å": {"its H to the face's W": 2.94}, "height_of_its_Hf_above_the_undisturbed_layer's_highest_heavy_atom_Å": 2.2, "bader_charge_of_the_bound_molecule_e": 0.48, "binding_energy_eV": {"r²SCAN+rVV10": -1.31, "rev-vdW-DF2": -1.15, "optB88-vdW": -1.53, "spread": "0.38 eV (29%)"}, "vibrations": "estimated", "desorption": {"log10_prefactor_per_second_at_250_C": 19.1, "log10_rate_constant_per_second": {"r²SCAN+rVV10": [4.8, 7.6, 9.4], "rev-vdW-DF2": [6.8, 9.2, 10.7], "optB88-vdW": [2.2, 5.4, 7.6], "spread": [4.6, 3.8, 3.1]}}}, "fastest_reaction_by_r²SCAN+rVV10_at_250_C": {"equation": "HfCp(NMe₂)₃ → C₁₁H₂₂HfN₃* + H*, by C–H scission", "doubts": ["Some of these results are doubtful; see the notes after them."], "sort": "scission of one of its C–H bonds", "lengths_at_its_top_Å": {"C–H, parting": 1.35}, "reaction_energy_eV": {"r²SCAN+rVV10": -1.95, "rev-vdW-DF2": -1.73, "optB88-vdW": -2.11, "spread": "0.38 eV (19%)"}, "vibrations": "estimated", "notes_on_the_results": {"doubts": ["Its product has a HfC₁₁H₂₂N₃ with no bond to the face or the layer. Whether that would stay wasn't calculated."]}}, "other_reactions": [{"equation": "HfCp(NMe₂)₃ → its products* (C–H parted)", "doubts": ["Some of these results are doubtful; see the notes after them."], "r²SCAN+rVV10": {"reaction_energy_eV": -1.95}, "notes_on_the_results": {"doubts": ["No barrier was found.", "That nothing hinders its way from the gas is the learned potential's finding alone.", "Its product has a HfC₁₁H₂₂N₃ with no bond to the face or the layer. Whether that would stay wasn't calculated."]}}], "notes_on_the_results": {"doubts": ["The bound precursor is partly or wholly an ion, with no bond to the face or the layer. Such ions repel, so this binding holds only for about one to a cell, and doesn't show that they would fill the sites. No hybrid checked that transfer of charge, which semilocal functionals tend to overstate."]}}, "Si₃N₄": {"cell": "1.16 nm², with 121 atoms in the slab and its layer, 1×1 k-points and a cutoff of 570 eV", "not_searched": ["The clean face's reaction HfCp(NMe₂)₃ → HfC₁₁H₂₃N₃*, with new covalent bonds wasn't searched here.", "The clean face's reaction N–H* + HfCp(NMe₂)₃ → N–Hf(NMe₂)₃* + CpH wasn't searched here."], "whole_molecule": {"held_by": "no bond or hydrogen bond, going by distances", "shortest_distances_Å": {"its Hf to an inhibitor's F": 3.36}, "height_of_its_Hf_above_the_undisturbed_layer's_highest_heavy_atom_Å": 0.8, "bader_charge_of_the_bound_molecule_e": 0.07, "binding_energy_eV": {"r²SCAN+rVV10": -0.84, "rev-vdW-DF2": -0.58, "optB88-vdW": -1.05, "HSE06-D3(BJ)": -0.59, "ωB97M-V": -0.9, "spread": "0.47 eV (56%)"}, "vibrations": "estimated", "desorption": {"log10_prefactor_per_second_at_250_C": 19.1, "log10_rate_constant_per_second": {"r²SCAN+rVV10": [10.4, 12.1, "at once"], "rev-vdW-DF2": ["at once", "at once", "at once"], "optB88-vdW": [7.9, 10.1, 11.5], "HSE06-D3(BJ)": ["at once", "at once", "at once"], "ωB97M-V": [9.7, 11.5, 12.7]}}}, "other_reactions": [{"equation": "[C₂F₃O₂]* + HfCp(NMe₂)₃ → NMe₂* + [C₂F₃O₂]Hf(C₅H₅)(NMe₂)₂, where the inhibitor's group is in square brackets", "doubts": ["Its way in between the inhibitors wasn't followed all the way from the gas, and may have a higher point."], "r²SCAN+rVV10": {"reaction_energy_with_the_by_product_in_the_gas_eV": -0.86}}]}}, "precursor_on_a_layer_with_one_molecule_missing": {"W(110)": {"cell": "1.48 nm², with 112 atoms in the slab and its layer, 2×2 k-points and a cutoff of 570 eV", "not_searched": ["No further reaction was searched, since in the learned potential the precursor reacts freely with the face itself."], "whole_molecule": {"held_by": "bonding of its C to the face's W", "shortest_distances_Å": {"its C to the face's W": 2.66}, "height_of_its_Hf_above_the_undisturbed_layer's_highest_heavy_atom_Å": 1.3, "bader_charge_of_the_bound_molecule_e": 0.29, "binding_energy_eV": {"r²SCAN+rVV10": -1.46, "rev-vdW-DF2": -1.22, "optB88-vdW": -1.55, "spread": "0.33 eV (23%)"}, "vibrations": "estimated", "desorption": {"log10_prefactor_per_second_at_250_C": 19.6, "log10_rate_constant_per_second": {"r²SCAN+rVV10": [1.9, 5.3, 7.6], "rev-vdW-DF2": [4.7, 7.6, 9.5], "optB88-vdW": [0.8, 4.4, 6.8], "spread": [3.9, 3.2, 2.7]}}}, "fastest_reaction_by_r²SCAN+rVV10_at_250_C": {"equation": "HfCp(NMe₂)₃ → C₁₁H₂₂HfN₃* + H*, by C–H scission", "doubts": ["Some of these results are doubtful; see the notes after them."], "sort": "scission of one of its C–H bonds", "lengths_at_its_top_Å": {"C–H, parting": 1.45}, "reaction_energy_eV": {"r²SCAN+rVV10": -1.84, "rev-vdW-DF2": -1.7, "optB88-vdW": -2.04, "spread": "0.34 eV (18%)"}, "vibrations": "estimated", "log10_prefactor_per_second_at_250_C": 13.1, "notes_on_the_results": {"doubts": ["Its product has a HfC₁₁H₂₂N₃ with no bond to the face or the layer. Whether that would stay wasn't calculated."]}}}, "Si₃N₄": {"cell": "1.16 nm², with 117 atoms in the slab and its layer, 1×1 k-points and a cutoff of 570 eV", "not_searched": ["The clean face's reaction HfCp(NMe₂)₃ → HfC₁₁H₂₃N₃*, with new covalent bonds wasn't searched here.", "The clean face's reaction N–H* + HfCp(NMe₂)₃ → N–Hf(NMe₂)₃* + CpH wasn't searched here."], "whole_molecule": {"held_by": "no bond or hydrogen bond, going by distances", "shortest_distances_Å": {"its C to the face's H": 2.19}, "height_of_its_Hf_above_the_undisturbed_layer's_highest_heavy_atom_Å": 0.2, "bader_charge_of_the_bound_molecule_e": 0.07, "binding_energy_eV": {"r²SCAN+rVV10": -1.03, "rev-vdW-DF2": -0.89, "optB88-vdW": -1.31, "HSE06-D3(BJ)": -0.94, "ωB97M-V": -1.11, "spread": "0.42 eV (41%)"}, "vibrations": "estimated", "desorption": {"log10_prefactor_per_second_at_250_C": 19.1, "log10_rate_constant_per_second": {"r²SCAN+rVV10": [8.1, 10.3, 11.7], "rev-vdW-DF2": [9.9, 11.6, 12.8], "optB88-vdW": [4.8, 7.5, 9.4], "HSE06-D3(BJ)": [9.2, 11.1, 12.4], "ωB97M-V": [7.2, 9.5, 11.0], "spread": [5.1, 4.1, 3.4]}}}, "fastest_reaction_by_r²SCAN+rVV10_at_250_C": {"equation": "N–H* + HfCp(NMe₂)₃ → N–Hf(C₅H₅)(NMe₂)₂* + HNMe₂", "doubts": ["Some of these results are doubtful; see the notes after them."], "sort": "exchange of its NMe₂ with the face's N–H", "lengths_at_its_top_Å": {"N–H, parting": 2.16, "H–N, forming": 1.02, "Hf–N, forming": 2.9}, "reaction_energy_with_the_by_product_in_the_gas_eV": {"r²SCAN+rVV10": -0.08, "rev-vdW-DF2": 0.12, "optB88-vdW": -0.28, "HSE06-D3(BJ)": 0.0, "ωB97M-V": -0.18, "spread": "0.40 eV"}, "desorption_barrier_of_the_by_product_eV": "The products lie under 0.1 eV higher apart than where the path ended, which may be a strained state.", "vibrations": "calculated and estimated", "log10_prefactor_per_second_at_250_C": 8.8, "notes_on_the_results": {"doubts": ["Its saddle wasn't followed down to the reactants and the products."]}}, "other_reactions": [{"equation": "[C₂F₃O₂]* + HfCp(NMe₂)₃ → NMe₂* + [C₂F₃O₂]Hf(C₅H₅)(NMe₂)₂, where the inhibitor's group is in square brackets", "doubts": ["Its way in between the inhibitors wasn't followed all the way from the gas, and may have a higher point.", "Some of these results are doubtful; see the notes after them."], "r²SCAN+rVV10": {"reaction_energy_with_the_by_product_in_the_gas_eV": -0.81}, "notes_on_the_results": {"doubts": ["Its saddle wasn't followed down to the reactants and the products.", "Its product is a lower form that another search met, perhaps at another place, and no path to that form was searched."]}}]}}, "comparison": {"about": "These are calculated steps on ideal slabs, and no forecast of whether or where a film grows, even where the methods agree. A rule that we built on such steps called 22 of 50 published cases of selective deposition rightly (44%), where always saying “no selectivity” gets 25. What follows comes from the same states as the rates above. The precursor's uptake is how often an empty site gains it for at least a second. Where the bound molecule stays that long, every collision is assumed to count, less any that a calculated saddle before that state turns back. Otherwise it's the collisions times the chance of its likeliest reaction that leaves its central atom there. It has a range where a product can fall back or carry that atom off, or where the whole molecule, if it ignored its neighbours, would fill most sites but leaves within a second, as the further step that uses that state up takes a second or no time. Where r²SCAN+rVV10 has a by-product leave within that second, its calculated exit is the further step, and gives no range. By our own criterion the inhibitor stays where a lone molecule takes the layer's form within 100 s at 100 Pa, and then can't return to the gas within a second. A form that loses an H to a metal, or an acidic one to a bare metallic nitride's N or a metal's adsorbed O (whose hop to the metal is assumed), stays instead unless it's over 0.2 eV uphill in free energy, with that H adsorbed or gone as H₂ at 0.1 Pa, and always where we lack the H's energy. The layer is then taken to be complete, unless heat removes one of its molecules, or takes one over the top of a scission on a metal (other than a β hydrogen's), within a second, which may only thin it, and the precursor then has no rate. Nor has it where a form that wouldn't last crosses such a top, or loses one of two fragments other than H, sooner than it returns to the gas. Otherwise, where no form stays the surface is taken to be clean, though a few molecules may still break there, and where only another form does, whose layer wasn't calculated, the precursor has no rate. A layer is full by our own cut-off on what a further molecule gains, and a missing molecule's site is as it was before the inhibitor came. Further bonds, cross-links and reactions of a molecule's leftover ligands are left out, and only a few sorts of loss were searched. A form that has given off a by-product is assumed not to return, though on a hydroxylated oxide it might, by taking a neighbouring OH's proton.", "the_inhibitor's_fate": {"W(110)": {"note": "These leave out a possible way of decomposing, which wasn't searched.", "r²SCAN+rVV10": ["stays as fragments", "stays as fragments", "stays as fragments"], "rev-vdW-DF2": ["stays as fragments", "stays as fragments", "stays as fragments"], "optB88-vdW": ["stays as fragments", "stays as fragments", "stays as fragments"]}, "Si₃N₄": {"r²SCAN+rVV10": ["stays", "stays", "stays"], "rev-vdW-DF2": ["stays", "stays", "stays"], "optB88-vdW": ["stays", "stays", "stays"], "HSE06-D3(BJ)": ["stays", "stays", "stays"], "ωB97M-V": ["stays", "stays", "stays"]}}, "log10_of_the_precursor's_uptake_on_W(110)_over_that_on_Si₃N₄": {"without the inhibitor": {"r²SCAN+rVV10": [2.6, 3.7, 4.4], "rev-vdW-DF2": [4.7, 5.4, 5.8], "optB88-vdW": [1.1, 2.4, 3.3], "spread": [3.6, 3.0, 2.5]}}, "at_250_C": {"the inhibitor": "By r²SCAN+rVV10, on W(110) the inhibitor stays as fragments, and on Si₃N₄ it stays. On W(110) H₂O removes a better-held molecule of the layer in about 10^1 s (C₂F₃O* + H₂O → C₂HF₃O + OH*, +0.9 eV), which may only thin it, as it's crowded. What that leaves can differ from the calculated gap. On W(110) the layer is of what a lone molecule went on to become (CF₃COOH → C₂OF₃* + O* + ½ H₂) after scission of its O–H bond, which might not happen in a crowd. On W(110) one more molecule would still lower the free energy, by about 1.7 eV, so a real layer is probably denser, and may block better. On W(110) the layer may decompose far sooner than calculated, by a scission that wasn't searched. On Si₃N₄ H₂O removes a better-held molecule of the layer in very roughly 10^0 s (C₂F₃O₂* + H₂O → CF₃COOH + OH*, +0.0 eV), which may only thin it, as it's crowded. What that leaves can differ from the calculated gap. On Si₃N₄ one more molecule would still lower the free energy, by about 0.4 eV, so a real layer may be denser, and may block better.", "without the inhibitor": "By r²SCAN+rVV10, on W(110) the precursor binds by 4.5 eV and stays, and is assumed to be taken up at every collision, which is an upper limit, as any barrier on its way in is left out. On W(110) its bound state already has a bond far longer than in the gas, and so is partly reacted. On Si₃N₄ the precursor is taken up by reacting (N–H* + HfCp(NMe₂)₃ → N–Hf(C₅H₅)(NMe₂)₂* + HNMe₂), at about 10^0 s⁻¹. On Si₃N₄ a reaction whose path wasn't found could be faster. Its calculated uptake is at least tenfold faster on W(110) by all 3 methods. It's over 1 s⁻¹ on both by r²SCAN+rVV10 and optB88-vdW."}}, "run_times": {"about": "Measured hours of all the calculations that this pair draws on, most of which other records share. A card is a GPU.", "programs": ["dft", "dft", "PET-MAD-S 1.6.0", "dft-python", "simple-dftd3 1.7"], "r²SCAN+rVV10": {"core_hours": 1674.36, "card_hours": 0.26}, "rev-vdW-DF2": {"core_hours": 169.72}, "optB88-vdW": {"core_hours": 165.88}, "HSE06-D3(BJ)": {"core_hours": 50.21, "card_hours": 0.17}, "ωB97M-V": {"core_hours": 164.95, "card_hours": 0.3}, "searches, and other runs": {"core_hours": 635.69, "card_hours": 0.31}}}